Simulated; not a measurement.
{"material": "amorphous SiO₂/largely crystalline HfO₂ with an oxide layer of 75% Al and 25% Y", "family": "dipole layers between amorphous silica and largely crystalline hafnia", "design": {"dopant": "Al", "codopant": "Y", "share": 25}, "added_cations_1e14_per_cm2": {"Al": 5.44, "Y": 1.81}, "method": "Learned potentials made this structure. NEP89 quenched the two films, and PET-MAD relaxed them, and then, with every mass set to 25 u, melted the middle of the stack at 5000 K, held it at 3200 K for 4.5 ps, cooled it to 1400 K in 9 ps and then to 100 K, and relaxed it. r²SCAN at 500 eV (PAW, Γ point, dipole correction) then relaxed it for up to 12 steps, towards 0.12 eV/Å. Atoms tagged 0 stayed where the potentials put them, and those tagged 2 moved as one body. The undoped stacks' and crystalline oxides' values were calculated beforehand in the DFT code, with the same PAW files. A threshold shift is the vacuum step of a blank, which is the same stack with a layer of HfO₂, less this stack's.", "check_against_measurements": "This method missed its check: for six elements, differences between mean shifts were 0.32 V off, where 0.25 was allowed and predicting no change gives 0.44. That supports a large change's direction, and not its size. The other quantities are unchecked. Measured with Al alone, in other stacks: +40 mV for each 10¹⁴/cm² (Suarez-Segovia et al., IEEE Electron Device Letters), and +0.12 V for 0.56 nm of its oxide (Zheng et al., IEEE Transactions on Electron Devices, 2022). Measured with Y alone, in other stacks: −0.14 V for 0.1 nm of its oxide, and −0.22 V for 0.7 nm (Zheng et al., IEEE Transactions on Electron Devices, 2022).", "limits": "There is no silicon channel, gate metal or fixed charge, and the layer was put at the interface by hand. The potentials have no explicit long-range electrostatics. PET-MAD's energies favour large dipoles more than r²SCAN's do, so it probably exaggerates differences between layers. The slab's free faces can set its gap. The melt's height is fixed by an assumed volume for each oxide, which the added thickness mostly repeats.", "note": "This is one small glass. Its step scatters from glass to glass by 0.6 to 1.2 V, depending on the layer, so only the mean of many is a prediction. A state's shares are as the DFT code divides it among the atoms, and another division would give other shares.", "zero_of_the_shifts": "The blank only adds HfO₂ to HfO₂, which should shift nothing, yet its vacuum step lies 0.26 ± 0.05 V from that of the stack with no layer, for an unknown cause. So the zero of these shifts is unsure by about that much, and those from the blank were mostly more negative than the measured ones. This layer's mean shift is negative from the blank and positive from the stack with no layer, so the calculation doesn't show which way it moves a threshold.", "threshold_shift_of_all_cells_V": {"mean": -0.074, "standard_error": 0.081, "cells": 128, "mean_from_the_stack_with_no_layer": 0.19}, "r2SCAN": {"vacuum_step_hafnia_less_silica_eV": -1.172, "slab_gap_eV": 4.138, "highest_filled_state_shares": {"O": 0.95, "Si": 0.02, "Hf": 0.01, "Y": 0.01, "Al": 0.01}, "lowest_empty_state_shares": {"O": 0.39, "Si": 0.0, "Hf": 0.58, "Y": 0.03, "Al": 0.0}, "threshold_shift_V": -0.524, "largest_force_left_eV_per_angstrom": 0.086, "dopants": {"Al": {"effective_coordination_number": 4.24, "oxygen_bond_angstrom": 1.798, "share_of_its_oxygens_on_Si": 0.33, "share_of_its_oxygens_on_Hf": 0.67}, "Y": {"effective_coordination_number": 5.35, "oxygen_bond_angstrom": 2.283, "share_of_its_oxygens_on_Si": 0.6, "share_of_its_oxygens_on_Hf": 0.4}}, "Si_O_Si_bridges": 42, "oxygens_on_one_Si": 12, "O_O_bonds": 0}, "structure_from_the_learned_potentials": {"cell_angstrom": [10.5, 10.5, 29.0], "elements": "O O O O O Si Si O O O O O O O Si O O Si O O O Si Si Si Si O O Si O O O Si O Si O O O O O O O Si O O O Si O Si O O Si Si O O Si O Si O O Si Si O O O Si O Si O O Si O Si O O O O Hf Hf O Hf Hf O O O O O O O O Hf O O Hf Hf O Hf O Hf Hf O O O Hf O Hf Hf O Hf O Hf O O O O Hf O Hf Hf O Hf O Hf O Hf O O O O O O O O O O O O O O O Hf Hf Hf O O Y O O O O Al Al O O O Al O O Y Al Al O Al O O", "tags": "00010000110000011110000101110100111110010010011010111110110100111001111021121221221111122221212221111121122211212212122211121112221211222121211211111111111111111111", "positions_angstrom": [[8.595, 2.858, 5.403], [7.49, 2.323, 7.713], [4.572, 2.184, 7.998], [4.412, 6.35, 12.189], [8.938, 7.068, 8.654], [7.246, 3.088, 6.304], [4.482, 1.883, 6.408], [7.182, 4.684, 6.587], [6.985, 7.364, 16.337], [4.884, 0.254, 9.629], [0.291, 10.341, 8.068], [3.583, 8.041, 5.951], [9.866, 8.601, 6.361], [5.073, 6.066, 6.515], [10.054, 2.414, 6.005], [6.886, 10.241, 17.02], [2.021, 5.341, 12.355], [4.837, 1.908, 9.583], [3.608, 2.136, 10.626], [5.875, 2.416, 5.724], [7.478, 7.368, 6.553], [3.532, 6.531, 6.555], [8.811, 2.454, 8.635], [4.771, 7.925, 12.032], [6.568, 6.095, 7.09], [8.602, 3.75, 9.532], [2.03, 2.044, 12.855], [3.53, 2.158, 12.276], [2.935, 6.519, 8.076], [3.436, 4.958, 10.151], [10.207, 0.818, 5.667], [3.209, 9.513, 6.539], [4.053, 3.718, 12.505], [1.04, 9.241, 11.179], [0.846, 9.927, 12.634], [3.589, 10.498, 15.189], [8.993, 1.146, 9.562], [2.65, 5.409, 5.741], [6.499, 6.269, 8.711], [6.074, 2.922, 10.074], [4.184, 0.282, 6.163], [2.167, 3.931, 6.282], [0.99, 5.623, 9.878], [8.343, 9.506, 8.18], [10.048, 2.59, 7.615], [7.696, 6.722, 9.708], [7.476, 5.466, 10.845], [9.527, 10.202, 9.077], [10.088, 5.626, 12.361], [0.786, 3.398, 5.579], [3.551, 5.057, 11.778], [4.536, 10.204, 13.95], [10.159, 9.438, 10.347], [4.477, 8.351, 10.467], [0.827, 6.071, 11.443], [2.064, 4.099, 7.917], [3.741, 9.582, 9.658], [3.979, 8.933, 13.006], [1.741, 9.798, 5.943], [6.328, 3.28, 14.878], [8.673, 8.107, 7.385], [3.147, 9.31, 8.141], [1.169, 7.654, 11.485], [2.353, 9.864, 10.482], [7.653, 8.859, 11.992], [3.262, 2.797, 5.878], [2.335, 5.307, 8.988], [7.669, 8.117, 10.51], [4.472, 0.996, 12.904], [7.407, 3.739, 10.638], [7.901, 3.075, 11.978], [0.245, 10.005, 6.477], [3.897, 2.859, 23.53], [9.768, 1.448, 17.555], [4.552, 2.954, 19.964], [1.456, 2.858, 23.591], [3.398, 4.094, 16.343], [2.605, 4.608, 23.165], [9.105, 8.107, 21.576], [10.295, 8.994, 14.251], [0.016, 6.357, 22.066], [9.146, 9.862, 23.527], [5.042, 6.366, 19.913], [10.206, 6.303, 19.994], [9.169, 5.875, 15.04], [10.383, 4.49, 17.703], [5.083, 9.96, 19.919], [9.145, 2.862, 23.529], [6.704, 2.86, 23.584], [2.604, 1.107, 23.164], [6.385, 1.11, 21.766], [2.293, 1.179, 17.599], [7.851, 4.609, 23.158], [9.218, 4.495, 19.303], [1.455, 9.856, 23.589], [0.018, 2.859, 22.06], [9.108, 1.116, 21.573], [1.486, 7.112, 17.115], [9.294, 1.114, 19.471], [7.875, 5.745, 18.549], [9.966, 7.482, 17.503], [0.031, 2.796, 19.864], [2.604, 8.106, 23.166], [1.512, 3.354, 15.68], [6.16, 6.592, 18.092], [5.266, 6.36, 22.056], [6.38, 4.61, 21.767], [7.852, 8.108, 23.158], [10.115, 9.748, 19.856], [6.975, 1.765, 17.634], [3.857, 1.11, 21.579], [9.632, 1.322, 13.481], [6.704, 6.36, 23.582], [3.898, 9.862, 23.536], [3.582, 8.335, 19.44], [3.856, 8.114, 21.579], [9.263, 7.968, 19.43], [7.854, 1.11, 23.156], [1.133, 1.108, 21.775], [0.02, 9.857, 22.06], [2.573, 9.946, 19.637], [3.781, 4.747, 19.45], [2.26, 8.837, 17.126], [5.267, 2.859, 22.057], [5.037, 8.346, 18.024], [6.628, 4.663, 14.107], [4.772, 5.075, 17.654], [1.131, 4.61, 21.779], [1.457, 6.357, 23.597], [3.9, 6.36, 23.533], [8.729, 8.829, 15.452], [6.705, 9.86, 23.584], [2.528, 6.628, 18.832], [7.5, 0.386, 19.252], [9.102, 4.615, 21.574], [3.853, 4.613, 21.576], [9.146, 6.359, 23.538], [2.448, 5.792, 15.872], [1.133, 8.104, 21.778], [3.72, 1.097, 19.314], [5.266, 9.86, 22.061], [0.8, 2.719, 17.485], [5.982, 9.698, 14.446], [6.382, 8.11, 21.767], [0.69, 5.211, 14.471], [0.91, 0.052, 15.108], [7.982, 2.872, 19.073], [7.025, 3.238, 16.362], [6.355, 7.918, 12.513], [0.814, 1.035, 13.551], [6.966, 9.126, 15.718], [0.747, 7.489, 15.004], [7.352, 8.185, 19.044], [2.576, 3.703, 18.204], [7.995, 1.519, 12.905], [5.093, 1.389, 17.957], [6.848, 1.945, 14.144], [7.942, 5.918, 13.161], [2.289, 10.42, 16.311], [8.775, 7.128, 16.197], [7.578, 10.444, 12.056], [6.352, 9.614, 18.651], [4.702, 3.247, 15.212], [8.88, 8.218, 12.866]]}, "structure_after_r2SCAN": {"cell_angstrom": [10.5, 10.5, 29.0], "elements": "O O O O O Si Si O O O O O O O Si O O Si O O O Si Si Si Si O O Si O O O Si O Si O O O O O O O Si O O O Si O Si O O Si Si O O Si O Si O O Si Si O O O Si O Si O O Si O Si O O O O Hf Hf O Hf Hf O O O O O O O O Hf O O Hf Hf O Hf O Hf Hf O O O Hf O Hf Hf O Hf O Hf O O O O Hf O Hf Hf O Hf O Hf O Hf O O O O O O O O O O O O O O O Hf Hf Hf O O Y O O O O Al Al O O O Al O O Y Al Al O Al O O", "tags": "00010000110000011110000101110100111110010010011010111110110100111001111021121221221111122221212221111121122211212212122211121112221211222121211211111111111111111111", "positions_angstrom": [[8.595, 2.858, 5.403], [7.49, 2.323, 7.713], [4.572, 2.184, 7.998], [4.269, 6.412, 12.243], [8.938, 7.068, 8.654], [7.246, 3.088, 6.304], [4.482, 1.883, 6.408], [7.182, 4.684, 6.587], [6.538, 7.757, 16.037], [4.823, 0.306, 9.688], [0.291, 10.341, 8.068], [3.583, 8.041, 5.951], [9.866, 8.601, 6.361], [5.073, 6.066, 6.515], [10.054, 2.414, 6.005], [6.463, 10.743, 16.764], [1.878, 5.421, 12.334], [4.787, 1.956, 9.587], [3.457, 2.25, 10.479], [5.875, 2.416, 5.724], [7.478, 7.368, 6.553], [3.532, 6.531, 6.555], [8.811, 2.454, 8.635], [4.586, 7.984, 12.027], [6.568, 6.095, 7.09], [8.564, 3.78, 9.478], [1.691, 2.18, 12.583], [3.235, 2.248, 12.106], [2.935, 6.519, 8.076], [3.409, 5.024, 10.17], [10.207, 0.818, 5.667], [3.209, 9.513, 6.539], [3.84, 3.74, 12.461], [1.015, 9.309, 11.177], [0.786, 9.977, 12.623], [3.412, 10.614, 15.133], [9.005, 1.152, 9.559], [2.65, 5.409, 5.741], [6.499, 6.269, 8.711], [6.025, 2.956, 10.112], [4.184, 0.282, 6.163], [2.167, 3.931, 6.282], [0.955, 5.638, 9.832], [8.343, 9.506, 8.18], [10.048, 2.59, 7.615], [7.695, 6.706, 9.697], [7.474, 5.468, 10.832], [9.527, 10.202, 9.077], [9.964, 5.934, 12.275], [0.786, 3.398, 5.579], [3.419, 5.128, 11.795], [4.274, 10.326, 13.829], [10.114, 9.441, 10.357], [4.336, 8.385, 10.461], [0.765, 6.185, 11.361], [2.064, 4.099, 7.917], [3.665, 9.651, 9.661], [3.762, 8.967, 12.997], [1.741, 9.798, 5.943], [6.136, 3.525, 14.506], [8.673, 8.107, 7.385], [3.147, 9.31, 8.141], [1.258, 7.724, 11.354], [2.279, 10.006, 10.451], [7.44, 9.0, 11.872], [3.262, 2.797, 5.878], [2.335, 5.307, 8.988], [7.62, 8.092, 10.505], [4.094, 1.053, 12.755], [7.405, 3.753, 10.628], [8.017, 2.997, 11.864], [0.245, 10.005, 6.477], [3.558, 3.51, 23.269], [9.539, 1.984, 17.323], [4.368, 3.572, 19.761], [1.116, 3.509, 23.33], [3.243, 4.426, 16.189], [2.265, 5.258, 22.904], [8.765, 8.758, 21.316], [9.922, 9.369, 14.271], [-0.323, 7.008, 21.806], [8.806, 10.513, 23.266], [4.828, 6.897, 19.669], [9.797, 6.925, 19.737], [8.911, 6.266, 14.975], [10.31, 5.114, 17.449], [4.771, 10.597, 19.598], [8.805, 3.513, 23.268], [6.364, 3.51, 23.323], [2.264, 1.758, 22.903], [6.045, 1.761, 21.505], [2.043, 1.638, 17.323], [7.511, 5.26, 22.897], [8.988, 5.119, 18.943], [1.116, 10.507, 23.328], [-0.321, 3.51, 21.8], [8.768, 1.767, 21.312], [1.192, 7.474, 16.982], [8.961, 1.769, 19.223], [7.73, 6.298, 17.798], [9.742, 8.005, 17.366], [-0.289, 3.454, 19.584], [2.264, 8.757, 22.906], [1.321, 3.754, 15.485], [5.826, 7.106, 17.837], [4.927, 7.011, 21.796], [6.041, 5.261, 21.506], [7.512, 8.759, 22.898], [9.844, 10.435, 19.619], [6.656, 2.282, 17.342], [3.517, 1.761, 21.318], [9.321, 0.983, 13.428], [6.365, 7.011, 23.321], [3.558, 10.513, 23.275], [3.195, 8.991, 19.134], [3.516, 8.764, 21.319], [9.016, 8.673, 19.178], [7.514, 1.761, 22.895], [0.793, 1.759, 21.514], [-0.32, 10.508, 21.799], [2.288, 10.637, 19.458], [3.488, 5.346, 19.241], [2.028, 9.226, 17.184], [4.927, 3.51, 21.797], [4.752, 8.854, 17.811], [6.482, 4.805, 13.605], [4.521, 5.545, 17.438], [0.791, 5.261, 21.518], [1.118, 7.008, 23.336], [3.56, 7.011, 23.272], [8.425, 9.164, 15.507], [6.366, 10.511, 23.324], [2.248, 7.081, 18.754], [7.216, 0.926, 18.952], [8.762, 5.266, 21.313], [3.514, 5.264, 21.316], [8.806, 7.01, 23.277], [2.264, 6.145, 15.821], [0.793, 8.755, 21.517], [3.442, 1.785, 19.054], [4.926, 10.511, 21.8], [0.599, 3.188, 17.275], [5.799, 9.984, 14.183], [6.043, 8.761, 21.507], [0.478, 5.65, 14.439], [0.714, 0.38, 15.032], [7.702, 3.498, 18.731], [6.975, 3.553, 15.914], [6.182, 8.041, 12.437], [0.587, 1.127, 13.375], [6.672, 9.506, 15.56], [0.544, 7.875, 14.976], [7.105, 8.684, 18.752], [2.388, 4.042, 18.088], [7.743, 1.499, 12.758], [4.747, 2.175, 17.618], [6.516, 2.108, 13.842], [7.804, 6.263, 13.075], [2.062, 10.743, 16.193], [8.355, 7.328, 16.288], [7.263, 10.563, 11.77], [6.061, 10.117, 18.415], [4.56, 3.68, 15.005], [8.65, 8.529, 12.858]]}, "run_times": ["melt and quench of 2 cells with the learned potential PET-MAD, 64 runs (164 atoms): 2,008 to 5,995 s each on 4 vCPUs (AMD EPYC, Intel Xeon).", "r²SCAN relaxation, 128 runs (164 atoms): 88 to 833 s each on 16 vCPUs (AMD EPYC, Intel Xeon).", "HSE06 single point, 4 runs (164 atoms): 411 to 614 s each on 16 vCPUs (AMD EPYC)."]}